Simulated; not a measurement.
{"formula": "Rb2TaNiSe4", "space_group": "Fddd", "property": "relaxed structure and formation energy", "method": {"name": "r²SCAN+rVV10", "program": "dft"}, "notes": ["A learned potential took the relaxation's first steps, and DFT finished it. No distortion of lower symmetry was looked for, except any that an order of spins or orbitals brings, so the crystal may be unstable against one.", "The values with spin–orbit coupling rest on a further run, with no atom moved and the spins started along c. All the others leave it out.", "The hull is built from a list of measured and predicted phases of these elements, in the same method. Most of those were relaxed by a learned potential and then loosely by DFT, which in a few left the potential's cell as it was.", "In our tests the cohesive energies of 22 transition metals missed by 0.4 eV per atom on average, and a compound carries its elements' errors in proportion.", "Our list of phases has no other structure of this formula, so none was compared.", "r²SCAN's large moments can open a gap in a chalcogenide or pnictide of Fe, Co or Ni that is really a metal, as FeSe is, though a real gap may also be over twice as wide.", "r²SCAN+rVV10 can choose the wrong magnetic order, or give one to a crystal that really has none."], "structure": {"origin_choice": 2, "cell": {"a": 5.688, "b": 13.978, "c": 23.997}, "sites": [["Rb", "16g", 0.125, 0.125, 0.3027], ["Ni", "8a", 0.125, 0.125, 0.125], ["Ta", "8b", 0.125, 0.125, 0.625], ["Se", "32h", 0.1217, 0.2738, 0.43]], "relaxed_in": "r²SCAN+rVV10", "before_relaxation": {"source": "a calculated one from the Alexandria database", "space_group": "Fddd", "origin_choice": 2, "cell": {"a": 5.742, "b": 14.388, "c": 24.799}, "sites": [["Rb", "16g", 0.125, 0.125, 0.3032], ["Ni", "8a", 0.125, 0.125, 0.125], ["Ta", "8b", 0.125, 0.125, 0.625], ["Se", "32h", 0.1207, 0.2773, 0.4294]]}}, "values": {"formation_energy_eV_per_atom": -1.069, "energy_above_hull_meV_per_atom": 17, "cohesive_energy_eV_per_atom": 4.28, "band_gap_eV": 0.67, "gap_is_direct": false, "least_direct_gap_eV": 0.69, "density_g_per_cm3": 5.06, "volume_Å3_per_atom": 29.81, "magnetic_order": "antiferromagnetic", "kind_of_order_is_decided_in_this_method": true, "net_moment_μB_per_formula_unit": 0.0, "formation_energy_with_spin_orbit_eV_per_atom": -1.067, "band_gap_with_spin_orbit_eV": 0.66, "dimensions_of_bonding": 3, "is_polar": false, "nearest_neighbours_Å": {"Ni–Se": 2.39, "Ta–Se": 2.41, "Rb–Se": 3.53}, "neighbours": {"Rb": "8 Se (2 at 3.53, 4 at 3.56 and 2 at 3.70 Å)", "Ni": "4 Se at 2.39 Å and 2 Ta at 2.84 Å [NiSe₄ tetrahedron]", "Ta": "4 Se at 2.41 Å and 2 Ni at 2.84 Å [TaSe₄ tetrahedron, angles 107 to 114°]", "Se": "1 Ni at 2.39 Å, 1 Ta at 2.41 Å (Ni–Se–Ta 73°) and 4 Rb (1 at 3.53, 2 at 3.56 and 1 at 3.70 Å)"}, "lowest_mixture_of_other_formulas": [{"formula": "Rb3TaSe4", "space_group": "Pnma", "share_of_atoms": 0.667, "formation_energy_eV_per_atom": -1.35, "structure_is_by_analogy": true}, {"formula": "Ta2Ni3Se8", "space_group": "Pbam", "share_of_atoms": 0.271, "formation_energy_eV_per_atom": -0.685, "structure_is_from": "the Materials Project"}, {"formula": "Ni", "share_of_atoms": 0.062}], "energy_above_that_mixture_meV_per_atom": 17}, "notes_on_the_results": {"notes": ["Through its 4 Se, Ni shares edges with 2 Ta. Through its 4 Se, Ta shares edges with 2 Ni. That count leaves out Rb.", "The formation energy is relative to bcc Rb, ferromagnetic fcc Ni, bcc Ta and trigonal Se.", "The band gap is indirect, from the zone-boundary point k = (0.5, 0.5, 0.5) to a point near k = (0.4, 1, 0). At their nearest, the two edges' k-points lie 0.28 Å⁻¹ apart. The least direct gap lies at a point near k = (0.5, 0.25, 1). Here k is in the reciprocal axes of the conventional cell."], "on_the_method": {"known_error": "On compounds with a large volume per atom in our tests, it missed measured formation enthalpies by 0.06 eV per atom and volumes by 1.7% on average. Its competing phases and elements may have used any of our builds. Put on one zero, their energies agreed within 0.13 meV per atom in nine of ten, but about one magnetic run in fifty ended in another state."}}, "run_times": {"relaxation_and_ground_state": ["The learned potential PET-OMat, first guess at the structure, which DFT may not use (16 atoms): 7 s on 4 vCPUs (AMD EPYC).", "r²SCAN+rVV10 single point, 2 runs (16 atoms): 34 s (20 k-points, spin-polarised) and 36 s (45 k-points, light settings) on 4 vCPUs (Intel Xeon).", "r²SCAN+rVV10 single point, 9 runs (spin-polarised): from 12 s (16 atoms, 45 k-points, light settings) to 38 s (16 atoms, 120 k-points) on 16 vCPUs, summing to 3.2 min.", "r²SCAN+rVV10 relaxation (16 atoms, 40 k-points, spin-polarised, 6 steps): 92 s on 16 vCPUs (Intel Xeon).", "r²SCAN+rVV10 single point with band energies, 3 runs (16 atoms, spin-polarised): from 25 s (80 k-points, bands at 42 k-points) to 88 s (80 k-points, bands at 74 k-points) on 16 vCPUs, summing to 2.5 min.", "r²SCAN+rVV10+SOC single point with band energies (16 atoms, 45 k-points, bands at 12 k-points): 75 s on 16 vCPUs (Intel Xeon).", "Together these used 2.3 vCPU-hours."]}}